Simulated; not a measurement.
{"formula": "Cs3FeO3", "space_group": "P2_1/c", "property": "effective masses", "method": {"name": "r²SCAN+U without spin–orbit coupling or phonons, as the bare bands' conductivity masses, averaged over each edge's carriers at 300 K", "program": "The DFT code and BoltzTraP2 26.3.1"}, "notes": ["A carrier's mass is the harmonic mean over directions.", "The distance to the next band is the least at one k-point, among the states within 0.1 eV of the edge.", "The moments are held in their order, which a real crystal may have lost at 300 K. Another order, even of nearly the same energy, can halve or double a heavy mass.", "Values are capped at 50 mₑ. A heavier mass is only rough, and the interpolation's noise can make it far too light.", "These masses can depend strongly on the U, and with the same U two codes differed by a quarter in one of our tests. Real carriers in such a crystal may hop as small polarons, which are left out.", "Coordinates of k are in the reciprocal axes of the conventional cell.", "The remaining notes are on the crystal's structure and ground state.", "In our tests on oxides, the gap in r²SCAN with a U missed measured ones by 0.5 eV on average, and was about as often too wide as too narrow.", "r²SCAN+U can choose the wrong magnetic order, or give one to a crystal that really has none."], "caution": "Some of these results are doubtful; see the notes after them.", "structure": {"cell": {"a": 7.324, "b": 12.147, "c": 7.795, "beta": 105.61}, "sites": [["Cs", "4e", 0.0276, 0.2459, 0.3909], ["Cs", "4e", 0.334, 0.0082, 0.6312], ["Cs", "4e", 0.4475, 0.7072, 0.5013], ["Fe", "4e", 0.1584, 0.0103, 0.1433], ["O", "4e", 0.1142, 0.5318, 0.3924], ["O", "4e", 0.2613, 0.6073, 0.7924], ["O", "4e", 0.2982, 0.1382, 0.2168]], "relaxed_in": "r²SCAN+U (U = 2.5 eV on Fe)", "starting_structure": "a calculated one from the Materials Project"}, "values": {"electron_mass_mₑ": 0.77, "electron_masses_by_direction_mₑ": {"along b": 0.75, "at 3° from a": 0.78, "at 3° from the normal to the ab plane": 0.8}, "electron_density_of_states_mass_mₑ": 0.69, "effective_density_of_conduction_states_at_300_K_per_cm3": 1.4e+19, "conduction_bottom_at": "Γ", "distance_to_the_next_conduction_band_of_its_spin_eV": 0.08, "hole_mass_mₑ": "over 50", "hole_masses_by_direction_mₑ": {"at 13° from the normal to the bc plane": 29, "at 13° from c": "over 50", "along b": "over 50"}, "hole_density_of_states_mass_mₑ": 21, "effective_density_of_valence_states_at_300_K_per_cm3": 2.3e+21, "valence_top_at": "zone-boundary point k = (0.5, 0.5, −0.5)", "distance_to_the_next_valence_band_of_its_spin_eV": 0.0}, "ground_state": {"method": "r²SCAN+U", "program": "dft", "energy_above_hull_meV_per_atom": 0, "magnetic_order": "antiferromagnetic"}, "notes_on_the_results": {"notes": ["Holes, whose edge lies at the zone-boundary point k = (0.5, 0.5, −0.5): 29.4 mₑ at 13° from the normal to the bc plane, 86 at 13° from c and 660 along b, with a harmonic mean of 64. Their density-of-states mass, with all bands and valleys, is 20.6 mₑ. Two bands of one spin meet at the edge."], "on_the_method": {"known_error": "We have no test on magnets or on bands as narrow as its holes', whose masses depend strongly on the functional and the U, and whose real carriers often hop as small polarons."}}, "run_times": {"this_property": ["r²SCAN+U single point with band energies, 6 runs (28 atoms, 60 k-points, spin-polarised): from 63 s (bands at 1 k-point) to 6.6 min (bands at 320 k-points) on 16 vCPUs (AMD EPYC), summing to 22 min.", "BoltzTraP2, band interpolation and Boltzmann transport (28 atoms, 20 bands, 176 irreducible k-points): 6 s on 4 vCPUs (AMD EPYC).", "Together these used 5.8 vCPU-hours."]}}